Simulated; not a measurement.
{"formula": "Y2Pd5Pt", "space_group": "Pbam", "property": "orbital make-up of the electronic states", "method": {"name": "r²SCAN, with Löwdin's projections of the states", "program": "our DFT code", "known_error": "In our tests on 61 crystals, our DFT code and VASP agreed within 0.05 eV on a centre and 1 point on a share nine times in ten, but another choice of orbitals often changes a share by 10 to 60% of itself, and typically moves a centre by 0.1 eV, or by 0.3 for an early metal's d and 0.7 for a metal's p."}, "notes": ["Our DFT code projects the states on free atoms' orbitals, made orthogonal by Löwdin's method, and our own script averages over energy, so counts and shares are approximate.", "A shell's centre is the mean energy of the middle 80% of its filled states, over all its element's atoms, and its marks are the means around their 10% and 90% points. Its count includes its share of the bonds, so a formally empty shell has one too.", "Energies are from the Fermi level, and states are counted down to −12 eV, or −17 for Y 4d. A shell may have gaps between its marks, so its centre is a mean and needn't be a level. Weight in a distant band can pull a mark far out, and the centre too.", "Densities of states are of both spins, and are converged to about 5%, except beside narrow peaks and in dips. Those at the Fermi level are averaged over about 0.1 eV, so beside a steep edge they take in its tail.", "The rest of the states lies in shells that aren't named, such as most elements' outer s, or in no orbital, as between the atoms. Most metals' empty p shells aren't projected on, so their neighbours' counts and shares take in part of that weight.", "The d shell of Y is wide enough to take in part of the neighbours' states, so its weight in the filled states and at the Fermi level can be too high.", "These states are calculated without spin–orbit coupling, which would split Pt 5d."], "structure": {"cell": {"a": 5.791, "b": 11.587, "c": 4.097}, "sites": [["Y", "4g", 0.2506, 0.1246, 0], ["Pd", "2b", 0, 0, 0.5], ["Pd", "4g", 0.2499, 0.3748, 0], ["Pd", "4h", -0.0002, 0.7495, 0.5], ["Pt", "2d", 0, 0.5, 0.5]], "relaxed_in": "r²SCAN", "starting_structure": "a calculated one from the Alexandria database"}, "values": {"filled_shells": {"Y 4d": {"electrons_per_atom": 2.0, "centre_eV": -2.85, "lower_mark_eV": -4.5, "upper_mark_eV": -0.6}, "Pd 4d": {"electrons_per_atom": 9.3, "centre_eV": -2.55, "lower_mark_eV": -4.1, "upper_mark_eV": -0.9}, "Pt 5d": {"electrons_per_atom": 9.1, "centre_eV": -2.72, "lower_mark_eV": -4.3, "upper_mark_eV": -0.8}}, "states_at_the_fermi_level_per_eV_per_atom": 0.47, "mean_states_per_eV_per_atom_in_ranges_from_the_fermi_level": {"−1.5 to 0 eV": 1.04, "−0.3 to 0 eV": 0.76, "0 to 0.3 eV": 0.3, "0 to 1.5 eV": 0.15}, "shares_at_the_fermi_level_percent": {"Pd 4d": 44, "Y 4d": 18, "Pt 5d": 13, "the rest": 25}, "states_at_the_fermi_level_per_eV_per_atom_of_its_element": {"Y 4d": 0.33, "Pd 4d": 0.33, "Pt 5d": 0.5}}, "ground_state": {"method": "r²SCAN", "program": "our DFT code", "energy_above_hull_meV_per_atom": 2, "magnetic_order": "none"}, "notes_on_the_results": {"notes": ["Within 1.5 eV of the Fermi level the density of states, per eV and atom and averaged over about 0.1 eV, is highest (1.86) at the lower end of that range. Within 1.5 eV of the Fermi level it is lowest (0.049) at the upper end of that range."]}, "run_times": {"this_property": ["Our DFT code, r²SCAN single point with density of states (16 atoms, 162 k-points, 1,152-point k-mesh for the density of states): 77 s on 16 vCPUs (Intel Xeon)."]}}